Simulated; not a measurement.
{"series": "Binding of C₄H₁₃N₃, to give M(III) with 1 × diethylenetriamine, at a net charge of +3", "what_changes": "the element M", "about": "These values are gathered from the members' own records, and the series may have further members that aren't given here. A pair of members is compared in the methods that have both. The methods disagree on it if two put it in opposite orders, each by more than any stated margin, and it's otherwise too close to tell if one is within that margin. Signs are counted likewise. A percentage is null where the mean size is within the margin. Agreement between methods doesn't show that they're right.", "quantities": [{"quantity": "log₁₀ K of binding, with 12 outer waters", "methods_and_checks": ["Single points in def2-TZVPD and SMD water, with any CCSD(T) in a local approximation (DLPNO) and near its basis limit, on B3LYP-D4's structures and vibrations of the lowest forms that a learned potential proposed, at 25 °C. Any CCSD(T) has ωB97M-V's outer waters. All methods share their arrangements, which scatter by about 6 kJ/mol a solute, so small differences between members may be chance. Against 553 binding constants that were measured, or follow from measured constants, ωB97M-V's values with 12 outer waters were 2.5 powers of ten off on average (50% of their mean size), with a mean error of +1.8. The other methods' average misses were: PBE0-D3(BJ) 3.3, r²SCAN-D4 2.9, CCSD(T) 2.5 (on 131). Between like-charged cases that differ only in the ion or the ligand, the 2741 changes were off by 67% of their measured mean size, and 92% of the 1754 of a power of ten or more had the right sign. Within one oxidation state, the 2708 changes were off by 67% of their measured mean size, and 92% of the 1736 of a power of ten or more had the right sign. The check of ωB97M-V, whose marks were 2 powers of ten, 50% and 85%, was missed."], "members": [{"member": "Fe", "note": "[Fe(H₂O)₆]³⁺ + C₄H₁₃N₃ ⇌ [Fe(C₄H₁₄N₃)(OH)(H₂O)₃]³⁺ + 2 H₂O.", "ωB97M-V": 15.4, "PBE0-D3(BJ)": 16.2, "r²SCAN-D4": 14.8}, {"member": "Ga", "note": "[Ga(H₂O)₆]³⁺ + C₄H₁₃N₃ ⇌ [Ga(C₄H₁₃N₃)(H₂O)₃]³⁺ + 3 H₂O.", "ωB97M-V": 16.0, "PBE0-D3(BJ)": 18.0, "r²SCAN-D4": 14.1, "CCSD(T)": 18.6}, {"member": "Ru", "note": "[Ru(H₂O)₆]³⁺ + C₄H₁₃N₃ ⇌ [Ru(C₄H₁₃N₃)(H₂O)₃]³⁺ + 3 H₂O.", "ωB97M-V": 29.5, "PBE0-D3(BJ)": 32.1, "r²SCAN-D4": 28.3}, {"member": "In", "note": "[In(H₂O)₆]³⁺ + C₄H₁₃N₃ ⇌ [In(C₄H₁₃N₃)(H₂O)₃]³⁺ + 3 H₂O.", "ωB97M-V": 15.3, "PBE0-D3(BJ)": 16.8, "r²SCAN-D4": 13.1, "CCSD(T)": 17.0}], "agreement": {"margin": 0.5, "all methods": {"on_each_member's_sign": {"agree": 4, "disagree": 0}, "on_each_pair's_order": {"agree": 4, "disagree": 2}}, "PBE0-D3(BJ) against ωB97M-V": {"on_each_member's_sign": {"agree": 4, "disagree": 0}, "on_each_pair's_order": {"agree": 5, "disagree": 0, "too_close_to_tell": 1}, "mean_difference": 1.73, "mean_absolute_difference_as_percent_of_the_mean_size": 9.1, "mean_absolute_difference_in_changes_between_members_as_percent_of_their_mean_size": 13.7}, "r²SCAN-D4 against ωB97M-V": {"on_each_member's_sign": {"agree": 4, "disagree": 0}, "on_each_pair's_order": {"agree": 4, "disagree": 1, "too_close_to_tell": 1}, "mean_difference": -1.48, "mean_absolute_difference_as_percent_of_the_mean_size": 7.7, "mean_absolute_difference_in_changes_between_members_as_percent_of_their_mean_size": 12.7}, "CCSD(T) against ωB97M-V": {"on_each_member's_sign": {"agree": 2, "disagree": 0}, "on_each_pair's_order": {"agree": 1, "disagree": 0}, "mean_difference": 2.15, "mean_absolute_difference_as_percent_of_the_mean_size": 13.7, "mean_absolute_difference_in_changes_between_members_as_percent_of_their_mean_size": 128.6}}}, {"quantity": "log₁₀ K of binding, with no outer waters", "methods_and_checks": ["Single points in def2-TZVPD and SMD water, with any CCSD(T) in a local approximation (DLPNO) and near its basis limit, on B3LYP-D4's structures and vibrations of the lowest forms that a learned potential proposed, at 25 °C. Each species' form was chosen by ωB97M-V, allowing for outer waters, and so needn't be its lowest without them, or in another method. Against 553 binding constants that were measured, or follow from measured constants, ωB97M-V's values with no outer waters were 9.3 powers of ten off on average (185% of their mean size), with a mean error of +9.3. The other methods' average misses were: PBE0-D3(BJ) 10.0, r²SCAN-D4 10.1, LC-ωPBE-D3(BJ) 10.4, CCSD(T) 9.1 (on 188). Between like-charged cases that differ only in the ion or the ligand, the 2741 changes were off by 121% of their measured mean size, and 93% of the 1754 of a power of ten or more had the right sign. Within one oxidation state, the 2708 changes were off by 120% of their measured mean size, and 93% of the 1736 of a power of ten or more had the right sign. The check of ωB97M-V, whose marks were 2 powers of ten, 50% and 85%, was missed."], "members": [{"member": "Fe", "note": "[Fe(H₂O)₆]³⁺ + C₄H₁₃N₃ ⇌ [Fe(C₄H₁₄N₃)(OH)(H₂O)₃]³⁺ + 2 H₂O.", "ωB97M-V": 27.1, "PBE0-D3(BJ)": 29.7, "r²SCAN-D4": 28.9, "LC-ωPBE-D3(BJ)": 31.3}, {"member": "Ga", "note": "[Ga(H₂O)₆]³⁺ + C₄H₁₃N₃ ⇌ [Ga(C₄H₁₃N₃)(H₂O)₃]³⁺ + 3 H₂O.", "ωB97M-V": 27.5, "PBE0-D3(BJ)": 29.6, "r²SCAN-D4": 26.9, "LC-ωPBE-D3(BJ)": 31.7, "CCSD(T)": 30.1}, {"member": "Ru", "note": "[Ru(H₂O)₆]³⁺ + C₄H₁₃N₃ ⇌ [Ru(C₄H₁₃N₃)(H₂O)₃]³⁺ + 3 H₂O.", "ωB97M-V": 43.0, "PBE0-D3(BJ)": 46.2, "r²SCAN-D4": 43.9, "LC-ωPBE-D3(BJ)": 46.9}, {"member": "In", "note": "[In(H₂O)₆]³⁺ + C₄H₁₃N₃ ⇌ [In(C₄H₁₃N₃)(H₂O)₃]³⁺ + 3 H₂O.", "ωB97M-V": 25.8, "PBE0-D3(BJ)": 28.1, "r²SCAN-D4": 25.5, "LC-ωPBE-D3(BJ)": 29.4, "CCSD(T)": 27.5}], "agreement": {"margin": 0.5, "all methods": {"on_each_member's_sign": {"agree": 4, "disagree": 0}, "on_each_pair's_order": {"agree": 5, "disagree": 0, "too_close_to_tell": 1}}, "PBE0-D3(BJ) against ωB97M-V": {"on_each_member's_sign": {"agree": 4, "disagree": 0}, "on_each_pair's_order": {"agree": 5, "disagree": 0, "too_close_to_tell": 1}, "mean_difference": 2.55, "mean_absolute_difference_as_percent_of_the_mean_size": 8.3, "mean_absolute_difference_in_changes_between_members_as_percent_of_their_mean_size": 6.9}, "r²SCAN-D4 against ωB97M-V": {"on_each_member's_sign": {"agree": 4, "disagree": 0}, "on_each_pair's_order": {"agree": 5, "disagree": 0, "too_close_to_tell": 1}, "mean_difference": 0.45, "mean_absolute_difference_as_percent_of_the_mean_size": 2.9, "mean_absolute_difference_in_changes_between_members_as_percent_of_their_mean_size": 16.2}, "LC-ωPBE-D3(BJ) against ωB97M-V": {"on_each_member's_sign": {"agree": 4, "disagree": 0}, "on_each_pair's_order": {"agree": 5, "disagree": 0, "too_close_to_tell": 1}, "mean_difference": 3.97, "mean_absolute_difference_as_percent_of_the_mean_size": 12.9, "mean_absolute_difference_in_changes_between_members_as_percent_of_their_mean_size": 4.0}, "CCSD(T) against ωB97M-V": {"on_each_member's_sign": {"agree": 2, "disagree": 0}, "on_each_pair's_order": {"agree": 1, "disagree": 0}, "mean_difference": 2.15, "mean_absolute_difference_as_percent_of_the_mean_size": 8.1, "mean_absolute_difference_in_changes_between_members_as_percent_of_their_mean_size": 52.9}}}, {"quantity": "the product's shortest bond from the centre to that ligand, in Å", "methods_and_checks": ["B3LYP-D4 in C-PCM water, with no outer waters. Each species' form was chosen by ωB97M-V, allowing for outer waters, and so needn't be its lowest without them, or in another method."], "members": [{"member": "Fe", "note": "In [Fe(C₄H₁₄N₃)(OH)(H₂O)₃]³⁺.", "B3LYP-D4": 2.163}, {"member": "Ga", "note": "In [Ga(C₄H₁₃N₃)(H₂O)₃]³⁺.", "B3LYP-D4": 2.045}, {"member": "Ru", "note": "In [Ru(C₄H₁₃N₃)(H₂O)₃]³⁺.", "B3LYP-D4": 2.068}, {"member": "In", "note": "In [In(C₄H₁₃N₃)(H₂O)₃]³⁺.", "B3LYP-D4": 2.248}]}]}